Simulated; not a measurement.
{"formula": "Zr2RuPtSb2", "space_group": "I-42d", "property": "electronic permittivity and Born charges", "method": {"name": "HSE06 perturbation theory, with the ions held, on the structure from r²SCAN", "program": "dft", "known_error": "In our tests of HSE06 on 19 crystals without moments, the electronic permittivity was typically 2% from the measured one, and at worst 35% too low."}, "notes": ["The indices and the reflectance, at normal incidence, hold well below the gap and above the vibrations, and the polarisability is by Clausius and Mossotti's relation. A single permittivity is a mean over directions, and the single index and the reflectance follow from the mean electronic permittivity. The principal indices are listed lowest first, and the birefringence is their spread.", "Tensors have x along a and y in the plane of a and b, and a Born tensor is that of the atom at its site's listed position, with a row for each direction of the field.", "The structure's stability wasn't tested in HSE06.", "The values leave out spin–orbit coupling.", "The remaining notes are on the crystal's structure and ground state.", "The gap in r²SCAN is typically 20 to 30% too narrow, by our tests."], "caution": "Some of these results are doubtful; see the notes after them.", "structure": {"cell": {"a": 6.347, "c": 12.655}, "sites": [["Zr", "8d", 0.2464, 0.25, 0.125], ["Ru", "4a", 0, 0, 0], ["Pt", "4b", 0, 0, 0.5], ["Sb", "8d", 0.7597, 0.25, 0.125]], "relaxed_in": "r²SCAN", "starting_structure": "a calculated one from the Open Quantum Materials Database"}, "values": {"electronic_permittivity": 15.0, "refractive_index": 3.87, "principal_refractive_indices": [3.867, 3.867, 3.873], "birefringence": 0.006, "reflectance_below_the_gap": 0.347, "electronic_polarisability_Å3_per_formula_unit": 25.0, "electronic_permittivity_tensor": [[15.0, 0, 0], [0, 15.0, 0], [0, 0, 15.0]], "born_charges_e": [{"site": "Zr", "mean": 3.15, "tensor": [[3.06, 0, 0], [0, 3.21, 0.48], [0, 0.59, 3.17]]}, {"site": "Ru", "mean": -6.63, "tensor": [[-6.63, 0.41, 0], [-0.41, -6.63, 0], [0, 0, -6.63]]}, {"site": "Pt", "mean": -3.56, "tensor": [[-3.55, -0.18, 0], [0.18, -3.55, 0], [0, 0, -3.56]]}, {"site": "Sb", "mean": 1.95, "tensor": [[2.02, 0, 0], [0, 1.9, 0.13], [0, 0.2, 1.93]]}]}, "ground_state": {"method": "r²SCAN", "program": "dft", "energy_above_hull_meV_per_atom": 0, "magnetic_order": "none"}, "notes_on_the_results": {"notes": ["Those differ slightly, which adds to the error of any difference between the runs, and can by itself fail a check.", "The field's first k-mesh was too coarse, so HSE06's response is from a finer one.", "Where the gap without exact exchange is narrow or closed, as it is here, HSE06's electronic permittivity can be far off."]}, "run_times": {"this_property": ["HSE06 single point (12 atoms, 16 k-points): 34 s on 16 vCPUs (Intel Xeon).", "HSE06 DFPT permittivity and Born charges with their ground state (12 atoms, 16 k-points): 7.1 min on 16 vCPUs (AMD EPYC).", "r²SCAN DFPT permittivity and Born charges with their ground state (12 atoms, 16 k-points): 3.6 min on 4 vCPUs (Intel Xeon).", "r²SCAN DFPT permittivity and Born charges with their ground state (12 atoms, 75 k-points, further k-points of its own for the field's response): 21 s on 16 vCPUs (AMD EPYC).", "HSE06 DFPT permittivity and Born charges with their ground state (12 atoms, 75 k-points, further k-points of its own for the field's response): 2.8 min on 32 vCPUs (Intel Xeon).", "Together these used 3.8 vCPU-hours."]}}